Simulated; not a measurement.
{"formula": "Zr2Nb2Pd", "space_group": "I4/mmm", "property": "relaxed structure and formation energy", "method": {"name": "r²SCAN", "program": "dft", "known_error": "On alloys and other crystals with few anions or none in our tests, it missed measured formation enthalpies by 0.05 eV per atom and volumes by 1.5% on average. Its competing phases and elements may have used one too. Put on one zero, their energies agreed within 0.13 meV per atom in nine of ten, but about one magnetic run in fifty ended in another state."}, "notes": ["A learned potential took the relaxation's first steps, and DFT finished it. No distortion of lower symmetry was looked for, except any that an order of spins or orbitals brings, so the crystal may be unstable against one.", "The hull is built from a list of measured and predicted phases of these elements, in the same method. Most of those were relaxed by a learned potential and then loosely by DFT, which in a few left the potential's cell as it was.", "In our tests the cohesive energies of 22 transition metals missed by 0.4 eV per atom on average, and a compound carries its elements' errors in proportion.", "The states at the Fermi level are averaged over about 0.1 eV.", "The formation energy is relative to ω-Zr (lower in r²SCAN than its usual form), bcc Nb and fcc Pd (ferromagnetic in r²SCAN, unlike the real metal; the moments lower that metal by about 10 meV per Pd atom).", "Our list of phases has no other structure of this formula, so none was compared."], "values": {"formation_energy_eV_per_atom": -0.303, "energy_above_hull_meV_per_atom": 0, "cohesive_energy_eV_per_atom": 5.97, "band_gap_eV": 0.0, "states_at_fermi_level_per_eV_per_atom": 0.87, "unenhanced_sommerfeld_coefficient_mJ_per_K2_per_mol_of_atoms": 2.06, "density_g_per_cm3": 8.27, "volume_Å3_per_atom": 19.05, "magnetic_order": "none", "dimensions_of_bonding": 3, "is_polar": false, "nearest_neighbours_Å": {"Nb–Nb": 2.82, "Zr–Pd": 2.91}, "neighbours": {"Zr": "4 Pd at 2.91 Å, 5 Nb (4 at 2.97 and 1 at 3.28 Å) and 5 Zr at 3.36 Å", "Nb": "8 Nb (4 at 2.82 and 4 at 3.36 Å), 5 Zr (4 at 2.97 and 1 at 3.28 Å) and 1 Pd at 3.46 Å", "Pd": "8 Zr at 2.91 Å, 4 Pd at 3.36 Å and 2 Nb at 3.46 Å"}, "lowest_mixture_of_other_formulas": [{"formula": "Zr2Pd", "space_group": "I4/mmm", "share_of_atoms": 0.6, "formation_energy_eV_per_atom": -0.49, "structure_is_from": "the Materials Project"}, {"formula": "Nb", "share_of_atoms": 0.4}], "energy_above_that_mixture_meV_per_atom": -9}, "structure": {"cell": {"a": 3.364, "c": 16.833}, "sites": [["Zr", "4e", 0, 0, 0.4003], ["Nb", "4e", 0, 0, 0.2053], ["Pd", "2a", 0, 0, 0]], "relaxed_in": "r²SCAN", "before_relaxation": {"source": "a guess, made by putting other elements into another crystal's structure, and relaxing or resizing it with learned potentials", "space_group": "I4/mmm", "cell": {"a": 3.366, "c": 16.917}, "sites": [["Zr", "4e", 0, 0, 0.4009], ["Nb", "4e", 0, 0, 0.2049], ["Pd", "2a", 0, 0, 0]]}}, "notes_on_the_results": {"notes": ["The relaxed crystal is itself among the listed phases, one built by analogy with a form of Zr₂Nb₂Rh.", "No lower state came from starting with parallel or opposed spins."]}, "run_times": {"relaxation_and_ground_state": ["The learned potential PET-MAD, first guess at the structure, which DFT may not use (5 atoms): 13 s on 4 vCPUs (Intel Xeon).", "r²SCAN single point, 16 runs: from 7 s (5 atoms, 512 k-points, light settings) to 29 s (10 atoms, 256 k-points, spin-polarised, light settings) on 4 vCPUs (AMD EPYC), summing to 3.9 min.", "r²SCAN single point (10 atoms, 288 k-points, spin-polarised, light settings): 18 s on 16 vCPUs (AMD EPYC).", "r²SCAN relaxation (5 atoms, 512 k-points, 5 steps): 13 s on 4 vCPUs (AMD EPYC).", "r²SCAN relaxation (5 atoms, 1,125 k-points, 4 steps): 11 s on 16 vCPUs (AMD EPYC).", "r²SCAN single point with band energies (5 atoms, 512 k-points, bands at 218 k-points): 18 s on 4 vCPUs (AMD EPYC).", "Together these used 26 vCPU-minutes."]}}